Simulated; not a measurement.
{"formula": "CaYZnIn", "space_group": "P4mm", "property": "Bader charges", "method": {"name": "r²SCAN, with Bader's analysis of the density", "program": "our DFT code", "known_error": "In our tests on over 100 crystals, our DFT code's and VASP's mean charges of an element differed by 0.01 e in the median, and by about 0.3 e at most, in perchlorates, where our DFT code's match a calculation with all the electrons."}, "notes": ["A Bader charge is not an oxidation state: in a salt it's usually smaller, and in an alloy it also counts how the atoms share the space.", "Our own script averages the atoms' charges, and gives any maximum of the density on a bond between two like atoms of a non-metal or metalloid to those atoms.", "Electrons between the atoms, as in an electride, count as an atom's unless the density has a maximum there."], "caution": "The crystal's structure or ground state is in some doubt; see the notes after the results.", "structure": {"cell": {"a": 3.661, "c": 7.578}, "sites": [["Ca", "1a", 0, 0, 0], ["Y", "1a", 0, 0, 0.4647], ["Zn", "1b", 0.5, 0.5, 0.2472], ["In", "1b", 0.5, 0.5, 0.7267]], "relaxed_in": "r²SCAN", "starting_structure": "a calculated one from the Alexandria database"}, "values": {"mean_charges_e": {"Ca": 1.3, "Y": 1.44, "Zn": -1.37, "In": -1.38}, "mean_basin_volumes_Å3": {"Ca": 15.4, "Y": 18.3, "Zn": 30.4, "In": 37.5}}, "ground_state": {"method": "r²SCAN", "program": "our DFT code", "energy_above_hull_meV_per_atom": 40, "magnetic_order": "ferromagnetic", "kind_of_order_is_decided_in_this_method": false}, "notes_on_the_results": {"notes": ["The remaining notes are on the crystal's structure and ground state.", "The magnetic order is undecided, since a rougher run with opposed spins, which are slight within the atomic spheres, ended near or below parallel spins and wasn't followed up. DFT often gives a metal weak moments that the real one lacks, so this one's may not be real."]}, "run_times": {"this_property": ["Our DFT code, r²SCAN single point with Bader charges (4 atoms, 1,944 k-points, spin-polarised): 2.0 min on 4 vCPUs (AMD EPYC)."]}}